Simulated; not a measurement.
{"formula": "Na2Te2O5", "space_group": "C2/c", "property": "point defect", "of": {"defect": "O vacancy", "site": ["O", "8f", 0.2469, 0.252, 0.3654]}, "method": {"name": "HSE06 supercell at one k-point, with the atoms held where r²SCAN left them after a search in PBEsol, and corrected for its size", "program": "VASP 6.6.1, with our DFT code for the band gap and the permittivities, and pydefect 0.10.1 for the correction", "known_error": "Seven anion vacancies' levels were 0.5 eV from measured ones on average."}, "notes": ["Charges from +2 to 0 were calculated, in a supercell of 72 atoms whose images lie 9.8 Å apart. There, at one mean-value k-point, away from Γ, VASP relaxed ten defect structures with PBEsol, and then, with r²SCAN, the best at each charge that the defect held. A relaxation stops, often at its first step in the second functional, once it is predicted to gain under 4 meV more in the first or 8 meV in the second, and that gain is counted. One that runs out of steps may have up to 50 meV left. The size correction (after Kumagai and Oba) uses a static permittivity of 6 to 40 by axis. Of three sites it is on the one that is lowest at a charge of +2, by 0.57 and 0.74 eV in PBEsol. Its other charges were started only there, and on another site its levels may differ. Of the five sites that O has, only three were calculated.", "The remaining notes are on the crystal's structure and ground state.", "The gap in r²SCAN is typically 20 to 30% too narrow, by our tests."], "caution": "Some of these results are doubtful; see the notes after them.", "structure": {"cell": {"a": 23.513, "b": 4.894, "c": 9.741, "beta": 102.63}, "sites": [["Na", "8f", 0.0511, 0.0174, 0.4111], ["Na", "8f", 0.1709, 0.0068, 0.706], ["Te", "8f", 0.06, 0.4954, 0.1779], ["Te", "8f", 0.1896, 0.4114, 0.4537], ["O", "8f", 0.046, 0.47, 0.861], ["O", "8f", 0.0523, 0.1194, 0.1549], ["O", "8f", 0.1459, 0.4958, 0.248], ["O", "8f", 0.1475, 0.0989, 0.4621], ["O", "8f", 0.2469, 0.252, 0.3654]], "relaxed_in": "r²SCAN", "starting_structure": "a measured one from the Crystallography Open Database"}, "values": {"host_band_gap_eV": 4.09, "stable_charges": [2, 0], "further_charges_may_be_stable": true, "transition_levels": [{"charges": "+2/0", "above_valence_band_eV": 1.91, "below_conduction_band_eV": 2.18}]}, "ground_state": {"method": "r²SCAN", "program": "our DFT code", "energy_above_hull_meV_per_atom": 0, "magnetic_order": "none"}, "notes_on_the_results": {"notes": ["VASP then ran HSE06 on three of the defect's structures and on the perfect cell, with the atoms held. Those are the states that were stable in r²SCAN or might become so, and the hybrid hasn't tested any other charge. The valence-band top is the perfect cell's highest level, moved by r²SCAN's step from its k-point to the true top, and the gap of 4.1 eV is HSE06's by our DFT code. These values leave out spin–orbit coupling, which narrows the ground state's gap by 0.04 eV.", "As the Fermi level rises through the gap, the defect's charge goes from +2 to 0. (+2/0) lies 1.91 eV above the valence-band top and 2.18 eV below the conduction-band bottom. It takes more than one electron at once (negative U), and there the charge +1 lies 0.17 eV higher. No negative state was found to be stable in the gap.", "Counting from the valence-band top, the study from r²SCAN's energies, in the same gap, has (+2/0) at 1.81 eV.", "At a charge of +2, its 2 nearest Te (at first 1.91 to 2.20 Å away) move by up to 0.6 Å outwards and 0.1 Å inwards. At a charge of 0, its 2 nearest Te (at first 1.91 to 2.20 Å away) move by up to 0.1 Å outwards and 0.2 Å inwards.", "No run was made at a negative charge, since the search stops where PBEsol shows no level of the defect's own for more electrons, so such a state isn't ruled out.", "HSE06 often makes so wide a gap too narrow, by a few tenths of an eV or, in the widest, by over 2 eV, so levels may lie further from one edge or both than is given, and one just inside the true gap may be missed."]}, "run_times": {"this_property": ["Our DFT code, r²SCAN single point (36 atoms, 25 k-points): 34 s on 4 vCPUs (Intel Xeon Platinum 8259CL).", "Our DFT code, HSE06 single point with band energies (36 atoms, 10 k-points, bands at 4 k-points): 4.7 min on 16 vCPUs (Intel Xeon).", "Our DFT code, r²SCAN single point with band energies (36 atoms, 36 k-points, bands at 4 k-points): 36 s on 4 vCPUs (Intel Xeon 6975P-C).", "Our DFT code, r²SCAN DFPT Γ-point phonons, permittivity and Born charges with their ground state (36 atoms, 25 k-points, further k-points of its own for the field's response): 8 s on one H100 GPU.", "pydefect, finite-size charge corrections, 10 runs: 2 to 3 s each on 4 vCPUs (AMD EPYC), summing to 25 s.", "Its runs, timed or not, include those on the perfect crystal, and the semilocal search for the defect's structures."]}}